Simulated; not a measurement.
{"formula": "ZrSi", "space_group": "Cmcm", "property": "orbital make-up of the electronic states", "method": {"name": "r²SCAN, with Löwdin's projections of the states", "program": "our DFT code", "known_error": "In our tests on 61 crystals, our DFT code and VASP agreed within 0.05 eV on a centre and 1 point on a share nine times in ten, but another choice of orbitals often changes a share by 10 to 60% of itself, and typically moves a centre by 0.1 eV, or by 0.3 for an early metal's d and 0.7 for a metal's p."}, "notes": ["Our DFT code projects the states on free atoms' orbitals, made orthogonal by Löwdin's method, and our own script averages over energy, so counts and shares are approximate.", "A shell's centre is the mean energy of the middle 80% of its filled states, over all its element's atoms, and its marks are the means around their 10% and 90% points. Its count includes its share of the bonds, so a formally empty shell has one too.", "Energies are from the Fermi level, and states are counted down to −17 eV. A shell may have gaps between its marks, so its centre is a mean and needn't be a level. Weight in a distant band can pull a mark far out, and the centre too.", "Densities of states are of both spins, and are converged to about 5%, except beside narrow peaks and in dips. Those at the Fermi level are averaged over about 0.1 eV, so beside a steep edge they take in its tail.", "The rest of the states lies in shells that aren't named, such as most elements' outer s, or in no orbital, as between the atoms. Most metals' empty p shells aren't projected on, so their neighbours' counts and shares take in part of that weight."], "values": {"filled_shells": {"Zr 4d": {"electrons_per_atom": 3.3, "centre_eV": -2.43, "lower_mark_eV": -6.4, "upper_mark_eV": -0.7}, "Si 3p": {"electrons_per_atom": 2.9, "centre_eV": -3.9, "lower_mark_eV": -7.6, "upper_mark_eV": -1.9}}, "states_at_the_fermi_level_per_eV_per_atom": 0.24, "mean_states_per_eV_per_atom_in_ranges_from_the_fermi_level": {"−1.5 to 0 eV": 0.46, "−0.3 to 0 eV": 0.22, "0 to 0.3 eV": 0.31, "0 to 1.5 eV": 0.48}, "shares_at_the_fermi_level_percent": {"Zr 4d": 81, "Si 3p": 12, "the rest": 7}, "states_at_the_fermi_level_per_eV_per_atom_of_its_element": {"Zr 4d": 0.39, "Si 3p": 0.058}}, "structure": {"cell": {"a": 3.768, "b": 9.945, "c": 3.761}, "sites": [["Zr", "4c", 0, 0.1451, 0.25], ["Si", "4c", 0, 0.4221, 0.25]], "relaxed_in": "r²SCAN", "starting_structure": "a measured one from the Crystallography Open Database"}, "ground_state": {"method": "r²SCAN", "program": "our DFT code", "energy_above_hull_meV_per_atom": 0, "magnetic_order": "none"}, "notes_on_the_results": {"notes": ["Within 1.5 eV of the Fermi level the density of states, per eV and atom and averaged over about 0.1 eV, is highest (0.87) at −1.45 eV. Within 1.5 eV of the Fermi level it is lowest (0.21) at −0.15 eV."]}, "run_times": {"this_property": ["Our DFT code, r²SCAN single point with density of states (4 atoms, 10×10×10 k-mesh, 6,498-point k-mesh for the density of states): 10 s on 16 vCPUs (Intel Xeon)."]}}